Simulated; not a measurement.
{"formula": "BaLaCuTeS2", "space_group": "Cmcm", "property": "spin–orbit splittings at the band edges", "method": {"name": "r²SCAN with spin–orbit coupling", "program": "dft", "known_error": "In our tests on 11 semiconductors with no atom heavier than tellurium, r²SCAN's split-off energies were typically 5% under the measured ones (in Carrier and Wei, arXiv:cond-mat/0403409), while its gaps are usually too narrow, and its spin splittings have had only one test against measurement (Sakano et al., arXiv:1205.3005)."}, "notes": ["The bands, and so the gap, were made self-consistent with spin–orbit coupling, with no atom moved.", "The crystal has an inversion, which with time reversal keeps every level twofold, so no band's spins are split.", "Coordinates of k are in the reciprocal axes of the conventional cell.", "The remaining notes are on the crystal's structure and ground state.", "r²SCAN+rVV10 puts Cu's and Ag's filled d levels too high, so such a compound's gap is typically 0.6 to 1.1 eV too narrow, and can close."], "values": {"r²SCAN_gap_without_the_coupling_eV": 1.22, "r²SCAN_gap_with_the_coupling_eV": 1.18, "valence_top_at": "Γ", "conduction_bottom_at": "zone-boundary point k = (0, 1, 0)", "valence_spin_splitting_meV": 0, "valence_spin_splitting_coefficient_α_eV_Å": 0, "conduction_spin_splitting_meV": 0, "conduction_spin_splitting_coefficient_α_eV_Å": 0}, "structure": {"cell": {"a": 4.226, "b": 14.329, "c": 11.583}, "sites": [["Ba", "4c", 0, 0.2204, 0.25], ["La", "4a", 0, 0, 0], ["Cu", "4c", 0, 0.5228, 0.25], ["Te", "4c", 0, 0.9098, 0.25], ["S", "8f", 0, 0.3813, 0.587]], "relaxed_in": "r²SCAN+rVV10", "starting_structure": "a calculated one from the Open Quantum Materials Database"}, "ground_state": {"method": "r²SCAN+rVV10", "program": "dft", "energy_above_hull_meV_per_atom": 66, "magnetic_order": "none"}, "notes_on_the_results": {"notes": ["Without the coupling, neither edge is a threefold level that lies clear of the other bands, so no split-off energy is given."]}, "run_times": {"this_property": ["r²SCAN single point, 2 runs (12 atoms): 12 s (24 k-points) and 21 s (108 k-points) on 4 vCPUs (AMD EPYC).", "r²SCAN single point with band energies (12 atoms, 24 k-points, bands at 57 k-points): 13 s on 16 vCPUs (AMD EPYC).", "r²SCAN single point with band energies (12 atoms, 24 k-points, bands at 8 k-points): 15 s on 4 vCPUs (AMD EPYC).", "r²SCAN+SOC single point with band energies (12 atoms, 24 k-points, with a search for the band edges over many further k-points): 25 s on 16 vCPUs (AMD EPYC).", "Together these used 13 vCPU-minutes."]}}